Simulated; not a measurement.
{"material": "Er₃Si₅ on InAlAs₂(001)", "family": "semiconductors under one contact", "design": {"semiconductor": "InAlAs2", "face": "(001)", "contact": "Er3Si5"}, "name": "Er₃Si₅ on InAlAs₂(001)", "semiconductor": "InAlAs2", "semiconductor_face": "(001)", "contact": "Er3Si5", "contact_structure": "AlB₂ type with ordered vacancies", "contact_space_group": "P-62m", "spin": "none, so any magnetic order is left out", "terminating_element": null, "segregated_element": null, "method": "Periodic cells of alternating semiconductor and contact, each with two interfaces and its own orientation of the contact, which takes the strain. The learned potential PET-MAD chose each cell's endings and arrangement. Our DFT code then relaxed all but the semiconductor's middle in r²SCAN (with that build's own PAW datasets, at 510 eV). That build's own runs of the bulk crystals set its energies and levels against tables of the crystals' lattices, energies of formation and HSE06 band edges. A barrier joins r²SCAN's Fermi level to the bulk's HSE06 band edges through the electrostatic potential in that middle, with spin–orbit coupling in the valence edge. It and the interface energy are means of the cell's two interfaces. The interface energy is against the bulk semiconductor and the strained contact, whose strain energy is the learned potential's, at the chemical potentials given, which are in the middle of any range that is left free, and against the pure element for any added atoms. That with no reservoir has each cell at the potentials that favour it least, of those that the two crystals allow with the difference between the two mixed elements held as given. A relaxation has settled once its forces are under 0.12 eV/Å and the next step promises under 0.03 eV, or once they are under 0.35 eV/Å and two steps have gained under 0.03 eV.", "check_against_measurements": {"summary": "The calculated electron barriers were compared with 84 published values, for cleanly laid metals and a few silicides on 16 semiconductors, and their difference between two semiconductors under one contact was 0.42 eV off (root mean square), or 0.38 eV without two partly finished cases. Diamond, SiC, GaN and ZnO were then set aside, as their barriers had been 0.6 to 1.2 eV off in separate checks of changing the contact, and on the other eleven it was 0.30 eV off, against 0.58 eV for predicting none, with barriers that were 0.16 eV too low on average, and nearly 0.4 eV on ZnS, ZnTe and CdTe. The difference between two contacts on one III–V crystal was worse than predicting none, and so was that between two nitrides or other such compounds on Si or Ge. On Ge, counting a later comparison, six of the seven contacts that were calculated under 0.35 eV measure 0.49 to 0.60. The ordered alloys, InAs, GaSb, AlSb, AlP, BP, BAs, BeTe, CdSe, the polar faces of CdS, compound contacts on any of these but Si and Ge, hole barriers, interface energies and the effect of changing the face are unchecked.", "properties": {"electron barrier": {"bar": "missed, with an error in a change of 0.42 eV, against a bar of 0.40 and 1.50 for predicting no change, once two partly finished cases are counted", "least_change_taken_as_resolved": "0.45 eV"}}, "failed": {"a barrier's change between two contacts on one III–V crystal": "an error in a change of 0.22 eV, against a bar of 0.40 and 0.17 for predicting no change", "a barrier's change between two nitrides or other such compounds on Si or Ge": "an error in a change of 0.36 eV, against a bar of 0.40 and 0.26 for predicting no change"}}, "notes": ["with one cell, the barrier is that of the arrangement found, and another search could give a different one", "arsenic's chemical potential is against its layers as r²SCAN relaxed them, which lie much further apart than in grey arsenic", "the 4f electrons of Er are held in the core, as for a trivalent atom", "every interface is clean and at 0 K; the search lets the outer 3 to 4 Å of each crystal mix, which for a reactive metal can take up most or all of the contact, as that may be only 11 Å thick", "the search is short and can miss the lowest arrangement, and the barriers have no image lowering or band bending", "the k-mesh is shifted to leave out the zone's centre, so states at a band's very edge aren't sampled; a negative barrier means that the Fermi level lies in the band, and its size is rough", "VASP supplied the band edges' small steps from the k-mesh to the true extrema, and the spin–orbit shift", "the learned potential was given Y in place of Er", "the two mixed elements' chemical potentials differ as the energies of formation of InAs and AlAs do, or as nearly as the contact allows", "InAlAs₂ is an ordered crystal, which stands for the alloy with equal parts"], "caution": "Some of these results are doubtful; see the notes after them.", "electron_barrier_eV": 0.53, "hole_barrier_eV": 0.83, "hse06_band_gap_eV": 1.36, "interface_energy_J_per_m2": 0.21, "interface_energy_with_no_reservoir_J_per_m2": 0.78, "values_are": "means over the cells", "cells_without_a_result": 0, "barrier_standard_error_eV": 0.14, "barrier_standard_error_is": "from the 0.14 eV by which such a contact's cells usually scatter", "chemical_potentials_against_the_elements_eV": {"In": -0.37, "Al": -0.85, "As": -0.37, "Er": -0.91, "Si": -0.54}, "cells": [{"contact_face": "(10-10)", "contact_strains_percent": [0.9, -4.5], "area_angstrom2": 103.6, "formula": "Al24As54Er38In24Si54", "electron_barrier_eV": 0.53, "hole_barrier_eV": 0.83, "interface_energy_J_per_m2": 0.21, "rough_electron_barriers_at_the_semiconductors_upper_and_lower_faces_from_the_field_in_its_middle_eV": [0.46, 0.6], "k_mesh": [4, 2, 1], "largest_force_eV_per_angstrom": 0.05, "relaxation_settled": true, "thickest_mixed_layer_angstrom": 1.4, "contact_atoms": 92, "contact_atoms_over_3.6_angstrom_from_the_semiconductors": 68, "structure_from_the_learned_potential": {"lattice_angstrom": [[8.311, 0.0, 0.0], [0.0, 12.467, 0.0], [-0.855, 2.006, 42.999]], "species": ["Si", "Si", "Si", "Si", "Si", "Er", "Er", "Si", "Si", "Er", "Er", "Si", "Si", "Si", "Si", "Si", "Si", "Er", "Er", "Er", "Er", "As", "As", "As", "Si", "Er", "As", "Er", "As", "As", "In", "In", "In", "In", "In", "In", "As", "As", "As", "As", "As", "As", "Al", "Al", "Al", "Al", "Al", "Al", "As", "As", "As", "As", "As", "As", "In", "In", "In", "In", "In", "In", "As", "As", "As", "As", "As", "As", "Al", "Al", "Al", "Al", "Al", "Al", "As", "As", "As", "As", "As", "As", "In", "In", "In", "In", "In", "In", "As", "As", "As", "As", "As", "As", "Al", "Al", "Al", "Al", "Al", "Al", "As", "As", "As", "As", "As", "As", "In", "In", "In", "In", "In", "In", "As", "As", "As", "As", "As", "As", "Al", "Al", "Al", "Al", "Al", "Al", "As", "As", "As", "As", "As", "As", "Er", "Er", "Er", "Er", "Er", "Si", "Si", "Si", "Si", "Si", "Si", "Si", "Si", "Er", "Er", "Er", "Er", "Er", "Er", "Er", "Si", "Si", "Si", "Si", "Si", "Si", "Si", "Si", "Er", "Er", "Er", "Er", "Si", "Si", "Si", "Si", "Si", "Si", "Si", "Si", "Si", "Si", "Si", "Si", "Er", "Er", "Er", "Er", "Er", "Er", "Er", "Er", "Si", "Si", "Si", "Si", "Si", "Si", "Si", "Si", "Er", "Er", "Er", "Er", "Si", "Si", "Si", "Si"], "cartesian_positions_angstrom": [[6.238, 7.174, -17.886], [2.078, 6.407, -16.085], [6.234, 0.16, -16.348], [2.08, 0.303, -16.599], [2.078, 10.44, -16.061], [8.336, 8.358, -16.164], [4.133, 8.358, -16.166], [6.234, 10.325, -15.816], [6.236, 4.185, -16.102], [4.15, 2.109, -15.894], [0.008, 2.108, -15.895], [2.079, 4.15, -16.049], [6.232, 6.453, -15.632], [6.237, 0.913, -14.102], [2.082, 0.816, -14.159], [2.073, 3.14, -13.935], [6.228, 3.217, -14.009], [0.019, 11.246, -13.997], [4.141, 11.244, -13.996], [4.086, 5.381, -13.989], [0.067, 5.38, -13.987], [0.187, 8.322, -13.299], [3.982, 8.32, -13.303], [6.238, -0.169, -11.983], [2.086, 8.367, -11.872], [4.269, 2.064, -12.019], [2.082, 0.071, -11.727], [8.201, 2.065, -12.019], [6.248, 4.32, -11.936], [2.094, 4.165, -11.753], [6.24, 8.333, -11.952], [2.077, 6.407, -10.178], [2.088, 10.327, -10.18], [6.231, 6.391, -9.998], [6.243, 10.266, -9.995], [2.08, 1.981, -9.544], [4.528, 2.082, -8.82], [7.944, 2.082, -8.821], [8.37, 10.431, -8.521], [4.114, 10.432, -8.52], [0.049, 6.204, -8.529], [4.105, 6.204, -8.527], [-0.018, 0.103, -7.277], [8.296, 4.062, -7.287], [8.327, 8.317, -7.209], [4.188, 0.104, -7.275], [4.176, 4.061, -7.286], [4.146, 8.318, -7.21], [6.24, 0.01, -5.902], [6.236, 4.147, -5.914], [6.236, 8.311, -5.898], [2.084, 0.039, -5.937], [2.08, 4.119, -5.94], [2.081, 8.312, -5.876], [6.233, 10.389, -4.298], [6.233, 2.078, -4.298], [6.233, 6.233, -4.298], [2.078, 10.389, -4.298], [2.078, 2.078, -4.298], [2.078, 6.233, -4.298], [0.0, 10.389, -2.695], [0.0, 2.078, -2.695], [0.0, 6.233, -2.695], [4.156, 10.389, -2.695], [4.156, 2.078, -2.695], [4.156, 6.233, -2.695], [0.0, 0.0, -1.348], [8.311, 4.156, -1.348], [8.311, 8.311, -1.348], [4.156, 0.0, -1.348], [4.156, 4.156, -1.348], [4.156, 8.311, -1.348], [6.233, 0.0, 0.0], [6.233, 4.156, 0.0], [6.233, 8.311, 0.0], [2.078, 0.0, 0.0], [2.078, 4.156, 0.0], [2.078, 8.311, 0.0], [6.233, 10.389, 1.603], [6.233, 2.078, 1.603], [6.233, 6.233, 1.603], [2.078, 10.389, 1.603], [2.078, 2.078, 1.603], [2.078, 6.233, 1.603], [0.0, 10.389, 3.206], [0.0, 2.078, 3.206], [0.0, 6.233, 3.206], [4.156, 10.389, 3.206], [4.156, 2.078, 3.206], [4.156, 6.233, 3.206], [0.0, 0.0, 4.554], [8.311, 4.156, 4.554], [8.311, 8.311, 4.554], [4.156, 0.0, 4.554], [4.156, 4.156, 4.554], [4.156, 8.311, 4.554], [6.226, 0.053, 5.907], [6.236, 4.148, 5.917], [6.227, 8.248, 5.906], [2.077, 0.053, 5.905], [2.09, 4.146, 5.918], [2.079, 8.253, 5.903], [1.916, 10.386, 7.381], [6.052, 10.384, 7.382], [2.18, 6.189, 7.559], [6.307, 6.186, 7.568], [2.164, 2.11, 7.574], [6.296, 2.114, 7.573], [8.119, 10.37, 8.93], [3.959, 10.378, 8.981], [0.114, 6.152, 9.186], [0.093, 2.134, 9.206], [4.261, 6.176, 9.233], [4.25, 2.111, 9.241], [8.086, 8.342, 10.296], [8.077, 12.392, 10.298], [3.915, 8.374, 10.373], [3.91, 12.375, 10.381], [0.471, 4.157, 10.73], [4.582, 4.147, 10.744], [5.987, 8.488, 11.775], [1.712, 8.487, 11.807], [5.979, 12.282, 11.804], [1.703, 12.275, 11.805], [6.826, 4.162, 12.228], [2.687, 4.133, 12.29], [7.7, 1.549, 13.081], [7.652, 6.779, 13.137], [3.438, 1.325, 13.245], [3.435, 6.932, 13.23], [7.29, 10.403, 13.808], [1.156, 8.482, 14.916], [5.437, 8.479, 14.987], [5.469, 2.155, 15.073], [1.267, 2.153, 15.124], [1.121, 12.267, 15.082], [5.444, 12.273, 15.18], [5.428, 6.133, 15.182], [1.254, 6.141, 15.205], [3.276, 10.407, 15.263], [3.303, 4.169, 15.374], [7.469, 4.177, 15.439], [7.46, 7.345, 16.994], [7.456, 1.019, 17.028], [3.303, 7.326, 17.006], [3.31, 1.044, 17.024], [1.183, 9.337, 17.161], [1.226, 3.084, 17.276], [5.396, 9.351, 17.199], [5.38, 3.102, 17.225], [1.229, 11.635, 17.46], [1.229, 5.425, 17.548], [5.364, 11.637, 17.574], [5.392, 5.426, 17.529], [7.49, 10.286, 19.09], [7.453, 4.046, 19.139], [3.254, 10.276, 19.086], [3.307, 4.052, 19.132], [1.227, 7.861, 19.096], [1.233, 1.527, 19.131], [5.376, 7.839, 19.081], [5.379, 1.662, 19.135], [1.225, 11.626, 20.744], [1.223, 5.391, 20.725], [5.369, 11.773, 20.362], [5.38, 5.401, 20.736], [1.221, 9.309, 21.079], [1.222, 3.07, 21.05], [5.373, 9.436, 20.91], [5.379, 3.092, 21.077], [7.455, 1.074, 21.177], [7.454, 7.314, 21.148], [3.299, 1.082, 21.188], [3.302, 7.31, 21.164], [7.428, 10.396, 22.962], [7.474, 4.174, 22.902], [3.331, 10.397, 22.96], [3.284, 4.175, 22.904], [1.22, 12.435, 23.008], [1.221, 6.186, 23.033], [5.379, 12.406, 22.848], [5.379, 6.085, 23.076], [1.226, 2.286, 23.404], [1.226, 8.507, 23.385], [5.382, 2.246, 23.35], [5.382, 8.352, 22.979], [7.469, 0.961, 24.976], [7.482, 7.135, 25.018], [3.289, 0.957, 24.976], [3.279, 7.136, 25.02], [1.224, 11.036, 24.937], [1.226, 4.706, 24.987], [5.381, 11.455, 24.995], [5.382, 4.643, 25.016]]}, "structure_relaxed_in_r2scan": {"lattice_angstrom": [[8.311, 0.0, 0.0], [0.0, 12.467, 0.0], [-0.874, 2.009, 42.792]], "species": ["Si", "Si", "Si", "Si", "Si", "Er", "Er", "Si", "Si", "Er", "Er", "Si", "Si", "Si", "Si", "Si", "Si", "Er", "Er", "Er", "Er", "As", "As", "As", "Si", "Er", "As", "Er", "As", "As", "In", "In", "In", "In", "In", "In", "As", "As", "As", "As", "As", "As", "Al", "Al", "Al", "Al", "Al", "Al", "As", "As", "As", "As", "As", "As", "In", "In", "In", "In", "In", "In", "As", "As", "As", "As", "As", "As", "Al", "Al", "Al", "Al", "Al", "Al", "As", "As", "As", "As", "As", "As", "In", "In", "In", "In", "In", "In", "As", "As", "As", "As", "As", "As", "Al", "Al", "Al", "Al", "Al", "Al", "As", "As", "As", "As", "As", "As", "In", "In", "In", "In", "In", "In", "As", "As", "As", "As", "As", "As", "Al", "Al", "Al", "Al", "Al", "Al", "As", "As", "As", "As", "As", "As", "Er", "Er", "Er", "Er", "Er", "Si", "Si", "Si", "Si", "Si", "Si", "Si", "Si", "Er", "Er", "Er", "Er", "Er", "Er", "Er", "Si", "Si", "Si", "Si", "Si", "Si", "Si", "Si", "Er", "Er", "Er", "Er", "Si", "Si", "Si", "Si", "Si", "Si", "Si", "Si", "Si", "Si", "Si", "Si", "Er", "Er", "Er", "Er", "Er", "Er", "Er", "Er", "Si", "Si", "Si", "Si", "Si", "Si", "Si", "Si", "Er", "Er", "Er", "Er", "Si", "Si", "Si", "Si"], "cartesian_positions_angstrom": [[6.234, 7.188, -17.796], [2.079, 6.433, -16.107], [6.232, 0.156, -16.321], [2.077, 0.333, -16.641], [2.079, 10.472, -15.966], [8.334, 8.365, -16.156], [4.132, 8.366, -16.157], [6.237, 10.313, -15.76], [6.234, 4.247, -16.041], [4.164, 2.125, -15.853], [-0.008, 2.126, -15.854], [2.079, 4.175, -16.024], [6.233, 6.505, -15.509], [6.239, 0.916, -14.114], [2.082, 0.756, -14.149], [2.074, 3.102, -13.963], [6.229, 3.224, -13.997], [0.006, 11.249, -14.036], [4.155, 11.249, -14.039], [4.075, 5.359, -14.05], [0.077, 5.359, -14.048], [0.187, 8.311, -13.295], [3.975, 8.312, -13.295], [6.233, -0.143, -12.004], [2.081, 8.378, -11.877], [4.247, 2.028, -12.123], [2.078, 0.085, -11.677], [8.223, 2.028, -12.125], [6.24, 4.197, -11.889], [2.084, 4.175, -11.842], [6.236, 8.315, -11.95], [2.078, 6.423, -10.181], [2.082, 10.331, -10.166], [6.234, 6.333, -10.057], [6.236, 10.285, -10.035], [2.079, 1.937, -9.545], [4.533, 2.09, -8.82], [7.936, 2.09, -8.821], [8.35, 10.431, -8.517], [4.123, 10.431, -8.516], [0.041, 6.188, -8.537], [4.116, 6.188, -8.537], [-0.022, 0.113, -7.283], [8.297, 4.048, -7.284], [8.319, 8.308, -7.225], [4.181, 0.113, -7.282], [4.171, 4.048, -7.284], [4.151, 8.308, -7.225], [6.235, 0.01, -5.895], [6.234, 4.151, -5.9], [6.235, 8.309, -5.891], [2.079, 0.034, -5.928], [2.078, 4.123, -5.925], [2.079, 8.31, -5.882], [6.233, 10.389, -4.298], [6.233, 2.078, -4.298], [6.233, 6.233, -4.298], [2.078, 10.389, -4.298], [2.078, 2.078, -4.298], [2.078, 6.233, -4.298], [0.0, 10.389, -2.695], [0.0, 2.078, -2.695], [0.0, 6.233, -2.695], [4.156, 10.389, -2.695], [4.156, 2.078, -2.695], [4.156, 6.233, -2.695], [0.0, 0.0, -1.348], [8.311, 4.156, -1.348], [8.311, 8.311, -1.348], [4.156, 0.0, -1.348], [4.156, 4.156, -1.348], [4.156, 8.311, -1.348], [6.233, 0.0, 0.0], [6.233, 4.156, 0.0], [6.233, 8.311, 0.0], [2.078, 0.0, 0.0], [2.078, 4.156, 0.0], [2.078, 8.311, 0.0], [6.233, 10.389, 1.603], [6.233, 2.078, 1.603], [6.233, 6.233, 1.603], [2.078, 10.389, 1.603], [2.078, 2.078, 1.603], [2.078, 6.233, 1.603], [0.0, 10.389, 3.206], [0.0, 2.078, 3.206], [0.0, 6.233, 3.206], [4.156, 10.389, 3.206], [4.156, 2.078, 3.206], [4.156, 6.233, 3.206], [0.0, 0.0, 4.554], [8.311, 4.156, 4.554], [8.311, 8.311, 4.554], [4.156, 0.0, 4.554], [4.156, 4.156, 4.554], [4.156, 8.311, 4.554], [6.231, 0.046, 5.918], [6.242, 4.145, 5.908], [6.231, 8.253, 5.915], [2.082, 0.046, 5.918], [2.095, 4.146, 5.922], [2.082, 8.255, 5.916], [1.942, 10.382, 7.424], [6.07, 10.381, 7.423], [2.195, 6.187, 7.577], [6.331, 6.175, 7.566], [2.187, 2.108, 7.587], [6.324, 2.118, 7.576], [8.14, 10.37, 8.98], [3.984, 10.374, 9.039], [0.125, 6.127, 9.191], [0.115, 2.149, 9.206], [4.293, 6.156, 9.229], [4.285, 2.121, 9.239], [8.121, 8.313, 10.321], [8.118, 12.418, 10.33], [3.955, 8.328, 10.403], [3.937, 12.409, 10.415], [0.521, 4.145, 10.768], [4.626, 4.141, 10.769], [6.028, 8.48, 11.825], [1.763, 8.432, 11.813], [6.014, 12.262, 11.834], [1.748, 12.289, 11.827], [6.878, 4.146, 12.266], [2.735, 4.133, 12.315], [7.648, 1.506, 13.17], [7.645, 6.776, 13.191], [3.392, 1.334, 13.313], [3.388, 6.911, 13.312], [7.17, 10.396, 13.931], [1.117, 8.495, 14.967], [5.369, 8.463, 15.033], [5.428, 2.166, 15.091], [1.244, 2.141, 15.142], [1.066, 12.232, 15.165], [5.38, 12.273, 15.21], [5.401, 6.105, 15.208], [1.229, 6.128, 15.242], [3.239, 10.413, 15.346], [3.274, 4.169, 15.428], [7.451, 4.175, 15.471], [7.43, 7.357, 16.996], [7.419, 1.028, 17.054], [3.272, 7.33, 17.029], [3.285, 1.063, 17.064], [1.145, 9.356, 17.174], [1.2, 3.113, 17.263], [5.365, 9.355, 17.212], [5.364, 3.12, 17.226], [1.199, 11.655, 17.541], [1.198, 5.443, 17.588], [5.327, 11.638, 17.584], [5.372, 5.438, 17.555], [7.466, 10.252, 19.078], [7.434, 4.014, 19.105], [3.223, 10.238, 19.082], [3.283, 4.021, 19.095], [1.202, 7.903, 19.082], [1.202, 1.603, 19.104], [5.34, 7.858, 19.066], [5.355, 1.692, 19.111], [1.203, 11.644, 20.618], [1.196, 5.394, 20.634], [5.346, 11.796, 20.251], [5.357, 5.415, 20.582], [1.199, 9.323, 21.051], [1.203, 3.082, 21.011], [5.352, 9.451, 20.858], [5.362, 3.109, 21.033], [7.442, 1.091, 21.136], [7.426, 7.319, 21.115], [3.269, 1.099, 21.144], [3.281, 7.31, 21.123], [7.39, 10.392, 22.884], [7.468, 4.183, 22.786], [3.32, 10.394, 22.89], [3.254, 4.184, 22.781], [1.2, 12.449, 22.893], [1.202, 6.212, 22.936], [5.358, 12.431, 22.733], [5.362, 6.066, 22.919], [1.206, 2.3, 23.362], [1.199, 8.539, 23.358], [5.36, 2.269, 23.291], [5.354, 8.324, 22.884], [7.452, 0.929, 24.85], [7.427, 7.144, 24.874], [3.267, 0.927, 24.849], [3.292, 7.142, 24.871], [1.201, 11.089, 24.813], [1.203, 4.702, 24.835], [5.359, 11.453, 24.845], [5.359, 4.685, 24.869]]}}], "notes_on_the_results": {"notes": ["in cell 1 the two interfaces together are rich in the semiconductor's anions, as the search could choose among a face's endings and add atoms; a real contact with fewer to draw on could have another barrier", "the search could add or remove atoms at the chemical potentials given, as if from a reservoir, and the interface energy includes what that gained; had the two crystals been their only source, with pure elements left over or the alloy's proportions shifted, the same cells would give 0.78 J/m², or less if those elements reacted in turn", "along (001) this ordered alloy is a stack of pure planes, and the search tried only three of each face's four endings, so which parent compound's layer meets the contact, and a surplus of up to a plane, may come from that limit or from only a slight preference"]}, "run_times": ["structure search with the learned potential PET-MAD (194 atoms): 1,018 s on 16 vCPUs (AMD EPYC).", "r²SCAN relaxation of a contact's cell in our DFT code (194 atoms): 207 s on 32 vCPUs (AMD EPYC).", "r²SCAN single point of a contact's cell in our DFT code (194 atoms): 149 s on 32 vCPUs (AMD EPYC).", "r²SCAN single point of the bulk semiconductor in our DFT code (4 atoms): 9 s on 16 vCPUs (Intel Xeon).", "r²SCAN single points of the bulk references in our DFT code, 2 runs (4 to 8 atoms): 6 to 15 s each on 8 vCPUs (AMD EPYC).", "r²SCAN single points of the bulk references in our DFT code, 5 runs (1 to 2 atoms): 4 to 6 s each on 16 vCPUs (AMD EPYC, Intel Xeon)."]}